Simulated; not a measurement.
{"formula": "Hg2Tl6Te3", "space_group": "P-1", "property": "Bader charges", "method": {"name": "r²SCAN+rVV10, with Bader's analysis of the density", "program": "our DFT code", "known_error": "In our tests on over 100 crystals, our DFT code's and VASP's mean charges of an element differed by 0.01 e in the median, and by about 0.3 e at most, in perchlorates, where our DFT code's match a calculation with all the electrons."}, "notes": ["Sites are numbered by element in the order of the structure's list, and are given only where an element's atoms differ by 0.05 e or more.", "A Bader charge is not an oxidation state: in a salt it's usually smaller, and in an alloy it also counts how the atoms share the space.", "Our own script averages the atoms' charges, and gives any maximum of the density on a bond between two like atoms of a non-metal or metalloid to those atoms.", "Electrons between the atoms, as in an electride, count as an atom's unless the density has a maximum there.", "The values leave out spin–orbit coupling.", "The remaining notes are on the crystal's structure and ground state.", "The crystal's structure is within 0.1 Å of space group C2/m."], "caution": "The crystal's structure or ground state is in some doubt; see the notes after the results.", "structure": {"cell": {"a": 5.028, "b": 5.279, "c": 13.836, "alpha": 83.16, "beta": 79.67, "gamma": 89.87}, "sites": [["Hg", "2i", 0.4638, 0.276, 0.0723], ["Tl", "2i", 0.0847, 0.5169, 0.8307], ["Tl", "2i", 0.2793, 0.3562, 0.4406], ["Tl", "2i", 0.3771, 0.8481, 0.2447], ["Te", "1a", 0, 0, 0], ["Te", "2i", 0.1826, -0.0345, 0.6354]], "relaxed_in": "r²SCAN+rVV10", "starting_structure": "a calculated one from the Alexandria database"}, "values": {"mean_charges_e": {"Hg": -0.12, "Tl": 0.37, "Te": -0.65}, "charges_of_unlike_sites_e": {"Te1": -0.51, "Te2": -0.72}, "mean_basin_volumes_Å3": {"Hg": 28.0, "Tl": 30.6, "Te": 39.7}}, "ground_state": {"method": "r²SCAN+rVV10", "program": "our DFT code", "energy_above_hull_meV_per_atom": 64, "magnetic_order": "none"}, "notes_on_the_results": {"notes": ["The remaining notes are on the crystal's structure and ground state.", "The crystal's relaxation moved far from the starting structure."]}, "run_times": {"this_property": ["Our DFT code, r²SCAN+rVV10 single point with Bader charges (11 atoms, 288 k-points): 45 s on 16 vCPUs (Intel Xeon)."]}}